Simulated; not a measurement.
{"material": "amorphous As₄₃S₅₇", "family": "infrared chalcogenide glasses", "design": {"base": "S", "second": "As", "second_percent": 43, "third": null, "third_percent": 0, "fourth": null, "fourth_percent": 0}, "nominal_atomic_percent": {"As": 43.0, "S": 57.0}, "method": "A learned potential (a NEP) cooled 6 melts of about 100 atoms (starting temperature 1200 K) at 0.7 K/ps, under 0.3 GPa, and another, PET-MAD, annealed them. r²SCAN+rVV10 then relaxed each glass's atoms and volume at 0 K. The melts were cooled under a load, which was chosen to bring six trial glasses near their measured densities. So fast a quench leaves more disorder than a real glass has, and the composition may really crystallise or unmix. VASP then calculated the cells in r²SCAN+rVV10 at one k-point, without spin. A learned potential proposes how the ions follow a strain or a field, and directions in which it slides are pinned. That can leave one cell's modulus a fifth too high. The moduli are Voigt's averages, an upper bound. Neighbours are counted within 0.4 Å of the sum of their covalent radii but not across four-membered rings, and their means are over the atoms. The mean bond length averages each kind of bond's median. The formation energy is from the elements' crystals and molecules, with no correction. The electrons' responses are plain r²SCAN's. The spectrum is of independent electrons on a finer mesh, with the empty bands raised by HSE06's shift. Tauc's line is fitted where α is 100,000 to 400,000 per cm. The index is at 1550 nm, from that spectrum alone. The index leaves out the defects' absorption, below the Tauc gap or under 0.25 eV in r²SCAN. A nearly gapless cell's index can be a fifth from the others'.", "check_against_measurements": {"summary": "Against measurements on chalcogenide films and glasses, this method's mean error, and its root-mean-square error in a change, were: density 3% low and 4% (32 cases, and 1 with no value); Young's modulus 14% low and 20% (32 cases); index 7% high and 11% (18 cases); dielectric constant κ 4% high and 24% (8 cases, and 2 with no value); Tauc gap 22% low and 29% (27 cases). Over amorphous materials of all sorts, they were 1% high and 2% for 50 bond lengths, and 1% high and 13% for 53 coordination numbers. Between like materials the Tauc gap did no better than predicting no change. There were too few cases to judge dielectric constant κ. No formation energy or thermal conductivity was compared.", "properties": {"density": {"bar": "met", "least_change_taken_as_resolved": "10%"}, "Young's modulus": {"bar": "missed, with an error in a change of 20%, against a bar of 13% and 44% for predicting no change", "least_change_taken_as_resolved": "22%"}, "refractive index": {"bar": "missed, with an error in a change of 11%, against a bar of 3.5% and 22% for predicting no change", "least_change_taken_as_resolved": "13%"}, "mean bond length": {"bar": "missed, with an error in a change of 2.7% among films, against a bar of 2% and 22% for predicting no change", "least_change_taken_as_resolved": "4%"}, "mean coordination number": {"bar": "missed, with an error in a change of 13% (15% among films), against a bar of 10% and 69% for predicting no change", "least_change_taken_as_resolved": "17%"}}, "failed": {"Tauc gap, between like materials": "an error in a change of 29%, against a bar of 9% and 24% for predicting no change"}}, "remarks": ["Tauc's line is fitted to the cells' mean r²SCAN spectrum of independent electrons, raised by that much, where α is 100,000 to 400,000 cm⁻¹."], "density_g_per_cm3": {"mean": 3.121, "standard_error": 0.017, "cells": 6}, "youngs_modulus_gpa": {"mean": 14.521, "standard_error": 1.023, "cells": 6}, "refractive_index": {"mean": 2.465, "standard_error": 0.015, "cells": 4}, "static_dielectric_constant": {"mean": 8.449, "standard_error": 0.246, "cells": 4}, "tauc_gap_ev": {"mean": 2.057, "standard_error": 0.013, "cells": 4}, "mean_coordination": {"mean": 2.427, "standard_error": 0.004, "cells": 6}, "mean_bond_length_angstrom": {"mean": 2.294, "standard_error": 0.001, "cells": 6}, "formation_energy_ev_per_atom": {"mean": -0.064, "standard_error": 0.002, "cells": 6}, "neighbours": {"As": {"As": {"number": 0.38, "median_distance_angstrom": 2.526}, "S": {"number": 2.616, "median_distance_angstrom": 2.278}}, "S": {"As": {"number": 1.974, "median_distance_angstrom": 2.278}, "S": {"number": 0.023, "median_distance_angstrom": 2.037}}}, "spectrum": {"note": "Near and below the gap it includes the defect states that so fast a quench leaves.", "photon_energy_ev": [1.1, 1.6, 2.1, 2.6, 3.1, 3.6, 4.1, 4.6, 5.1], "epsilon_2": [0.0, 0.002, 0.286, 1.441, 3.169, 5.391, 6.782, 7.634, 7.975]}, "notes_on_the_results": {"remarks": ["HSE06's highest filled and lowest empty levels at Γ, which may be a defect's, lie 2.02, 1.83, 1.99, 2.09 eV apart in the cells. It puts the six levels on each side of the gap 0.58 eV further apart, on average, than r²SCAN does.", "The cells' own indices are 2.442, 2.505, 2.473, 2.441, and those cells' mean density is 3.120 g/cm³."]}, "run_times": ["melt and quench on a learned NEP in LAMMPS, and an anneal on PET-MAD-S 1.6, 6 runs (98 to 102 atoms): 712 to 771 s each on 4 vCPUs (Intel Xeon).", "r²SCAN+rVV10 relaxation in VASP, 6 runs (98 to 102 atoms): 268 to 2,216 s each on 16 vCPUs (AMD EPYC, Intel Xeon).", "r²SCAN response to a field in VASP, 4 runs (98 to 102 atoms): 831 to 2,073 s each on 16 vCPUs (AMD EPYC, Intel Xeon).", "r²SCAN+rVV10 force constants in VASP, 4 runs (98 to 102 atoms): 434 to 778 s each on 16 vCPUs (AMD EPYC, Intel Xeon).", "r²SCAN+rVV10 elastic constants in VASP, 6 runs (98 to 102 atoms): 544 to 1,038 s each on 16 vCPUs (AMD EPYC, Intel Xeon).", "HSE06 levels in VASP, 4 runs (98 to 102 atoms): 162 to 188 s each on 16 vCPUs (AMD EPYC, Intel Xeon).", "r²SCAN optical spectrum in VASP, 4 runs (98 to 102 atoms): 381 to 588 s each on 16 vCPUs (AMD EPYC, Intel Xeon)."]}